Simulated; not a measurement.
{"material": "amorphous HfAl₂O₅", "defect": "Ni in place of Al", "method": "These results are calculated by density functional theory, in the hybrid HSE06 unless a key names another functional. The film is modelled by 6 periodic cells, with no surface, which were chosen from 8 for a low energy and a wide gap. First the learned potential PET-MAD-S 1.6 quenched them from the melt at about 70 K/ps, with springs to keep hot anions from pairing. r²SCAN then aged each by keeping whichever of over 100 local disturbances lowered it, and r²SCAN+rVV10 relaxed it to zero stress. Plain r²SCAN then relaxed its atoms once more. Each site is a random Al atom of a cell. The film only relaxes about the defect, and isn't melted or annealed with it, so an impurity that was there during growth may be bonded otherwise. Our plane-wave PAW DFT code relaxed each charge at fixed volume and spin, first in r²SCAN (500 eV) from distorted starts and from the neighbouring charges' structures, and then in HSE06 (450 eV) from the best of those, at the k-point (¼, ¼, ¼), with Γ too for the band edges. Spin–orbit coupling and zero-point motion are left out. Charged cells have Kumagai and Oba's correction, and vertical levels that of Gake et al., both in our own code, with the film's dielectric constants from perturbation theory in r²SCAN, at Γ in one to three of its cells.", "known_error": "In our tests, mostly on vacancies, H and main-group guests in oxides and nitrides, a site's thermodynamic level in HSE06 moved by 0.05 eV in VASP at the same structures (root mean square), by 0.2 in a cell four times as large, and by 0.2 with 60% more starts, which moved a mean of six sites by 0.1. Most hardly moved, and a few by 1 eV or more. Those starts moved HSE06's vertical levels by 0.4 eV, and formation energies in both HSE06 and r²SCAN by 0.2, apart from two sites in Si₃N₄. Where we compared them, HSE06's gaps of such cells lay from about 1.5 eV under measured ones (SiO₂ and AlN) to about 1 over (Nb₂O₅), so whether a level near an edge is in a real film's gap isn't settled.", "check_against_measurements": "In HSE06, eleven vertical levels in amorphous oxides were 0.9 eV from measured absorption, photoemission and detrapping energies (root mean square), which misses our bar of 0.6, though an absorption also has the attraction that these leave out. The error in a change was 1.2 eV, against 2.1 for predicting none. HSE06's thermodynamic levels in two silicate glasses failed against redox potentials in melts: under 80% of pairs were in order, and changes were worse than predicting none. A melt compensates each charge and these cells don't, and the errors follow the defect's charge, by about 1 eV for each unit.", "definitions": "A level is the Fermi level at which two relaxed charges are equal in energy, whatever barrier lies between them. A vertical level keeps the atoms of its first charge, and has no attraction between electron and hole. Each method's edges are its own highest filled and lowest empty levels of the same cell with nothing added. They can be tail states, and they and the film's own traps can lie on the miscoordinated atoms that a fast quench leaves. U is the level at which a charge gains an electron less that at which it loses one. It is given only at sites where every carrier is on or beside the defect, and the spin on the Ni changes in both steps with no bond between anions made or broken, so its mean needn't be the difference of the mean levels. A carrier counts as spread if under about half of it lies in a sphere of 15 atoms' volume. So small a cell can't hold a shallow, hydrogen-like state. A state with no unpaired electron is spin-restricted. Each method has its own state of each charge, which is the lowest that it found, except that one with a spread carrier has to be 0.7 eV lower to count, and one with a carrier trapped elsewhere 0.5 eV. Charges that weren't tried can be lower, as the film itself can trap further carriers. A bond is any contact within 0.45 Å of the covalent radii's sum that no third atom bridges at over 80°. Formation energies have the Fermi level at the method's own valence edge, and exchange atoms with fcc Ni and fcc Al. They leave out what the glass itself gained, where undoing the defect shows a gain. If the Ni held all the change, its formal valence would be the charge plus 3. An atom's spin or share is that in its Voronoi cell.", "charges_tried": ["+1", "0", "−1", "−2"], "site": "3 of 6", "place_angstrom": [2.14, 8.14, 10.09], "bonds_of_the_Al_that_was_there_in_r2scan": "O at 1.83, O at 1.83, O at 1.89, O at 1.91, O at 1.95, O at 1.96 Å", "the_host_cells_atoms_by_number_of_bonds_in_r2scan": {"Al": {"4": 9, "5": 15, "6": 4}, "Hf": {"6": 4, "7": 8, "8": 2}, "O": {"2": 1, "3": 47, "4": 22}}, "structure_before_relaxing_made_from_the_r2scan_host": {"lattice_angstrom": [[10.481, 0.263, -0.038], [0.264, 10.59, -0.136], [-0.039, -0.135, 10.837]], "positions_angstrom": {"Al1": [2.54, 3.18, 4.39], "Al2": [7.61, 3.88, 3.61], "Al3": [4.09, 4.8, 6.17], "Al4": [4.67, 5.15, 3.28], "Al5": [9.76, 1.92, 10.57], "Al6": [1.59, 0.49, 8.94], "Al7": [3.72, 10.26, 3.5], "Al8": [9.7, 6.68, 6.04], "Al9": [6.31, 9.16, 2.06], "Al10": [3.95, 3.42, 10.56], "Al11": [9.69, 4.06, 1.84], "Al12": [10.24, 7.91, 8.89], "Al13": [7.59, 6.3, 1.47], "Al14": [4.96, 1.39, 8.42], "Al15": [0.6, 8.87, 3.81], "Al16": [2.54, 2.82, 7.79], "Al17": [7.03, 5.8, 5.54], "Al18": [2.71, 5.88, 8.88], "Al19": [3.35, 7.82, 2.44], "Al20": [9.65, 8.5, 0.91], "Al21": [8.26, 8.24, 3.76], "Al22": [1.1, 8.61, 6.72], "Al23": [0.82, 0.79, 4.53], "Al24": [1.73, 5.48, 1.15], "Al25": [1.81, 6.0, 4.28], "Al26": [3.59, 10.35, 6.35], "Al27": [10.05, 3.88, 5.13], "Hf28": [7.59, 8.49, 7.12], "Hf29": [4.67, 6.72, 10.85], "Hf30": [1.92, 1.95, 1.38], "Hf31": [9.55, 1.03, 7.12], "Hf32": [7.17, 3.52, 10.49], "Hf33": [4.58, 7.74, 7.24], "Hf34": [7.5, 0.05, 9.79], "Hf35": [8.48, 0.85, 2.29], "Hf36": [7.74, 6.49, 9.3], "Hf37": [5.11, 1.92, 2.23], "Hf38": [4.42, 10.18, 0.06], "Hf39": [10.28, 4.29, 8.42], "Hf40": [7.05, 3.12, 7.06], "Hf41": [6.4, 0.3, 5.38], "O42": [5.92, 7.19, 5.9], "O43": [7.96, 4.56, 1.71], "O44": [9.86, 8.2, 7.03], "O45": [2.31, 8.97, 3.36], "O46": [3.54, 5.99, 7.27], "O47": [9.78, 6.16, 9.02], "O48": [5.51, 3.45, 0.78], "O49": [1.46, 7.47, 8.39], "O50": [1.8, 4.37, 8.51], "O51": [10.19, 2.38, 1.48], "O52": [0.83, 7.2, 5.14], "O53": [5.82, 8.59, 0.39], "O54": [3.98, 3.45, 3.28], "O55": [5.61, 10.54, 9.31], "O56": [8.08, 6.46, 7.06], "O57": [5.83, 0.27, 1.38], "O58": [9.23, 0.88, 9.25], "O59": [10.29, 5.06, 6.48], "O60": [0.83, 10.07, 7.77], "O61": [8.57, 6.69, 4.64], "O62": [2.51, 3.87, 0.84], "O63": [0.13, 5.12, 1.5], "O64": [9.0, 2.91, 7.6], "O65": [8.76, 10.03, 0.68], "O66": [7.3, 4.57, 8.74], "O67": [1.02, 1.2, 10.51], "O68": [7.99, 1.82, 0.42], "O69": [9.35, 3.62, 10.21], "O70": [10.23, 0.31, 3.19], "O71": [5.78, 4.56, 6.37], "O72": [2.15, 6.3, 10.61], "O73": [7.14, 7.6, 2.54], "O74": [0.38, 8.28, 10.57], "O75": [5.58, 1.7, 6.75], "O76": [7.02, 2.29, 3.01], "O77": [7.91, 10.47, 7.52], "O78": [7.94, 1.5, 5.73], "O79": [4.77, 8.89, 3.0], "O80": [2.9, 8.75, 6.54], "O81": [3.98, 2.82, 8.86], "O82": [4.47, 6.33, 1.99], "O83": [0.94, 2.09, 8.15], "O84": [2.09, 6.49, 2.61], "O85": [7.81, 9.14, 5.25], "O86": [3.59, 5.64, 4.64], "O87": [0.47, 9.8, 5.34], "O88": [3.74, 1.65, 11.16], "O89": [6.23, 7.64, 8.49], "O90": [0.09, 1.95, 5.62], "O91": [8.02, 4.15, 5.43], "O92": [2.73, 9.84, 9.73], "O93": [4.16, 5.06, 9.86], "O94": [9.83, 8.37, 2.75], "O95": [8.5, 8.55, 9.11], "O96": [3.12, 0.86, 7.83], "O97": [5.28, 9.72, 6.41], "O98": [4.96, 0.77, 4.01], "O99": [6.61, 2.11, 9.07], "O100": [3.21, 0.46, 2.07], "O101": [6.57, 5.88, 0.04], "O102": [3.09, 3.32, 6.12], "O103": [1.64, 2.03, 3.42], "O104": [3.3, 8.44, 0.77], "O105": [1.22, 4.37, 4.44], "O106": [2.6, 0.41, 5.05], "O107": [7.59, 10.04, 3.11], "O108": [8.67, 7.14, 0.4], "O109": [3.78, 7.56, 9.22], "O110": [6.33, 5.11, 3.8], "O111": [9.38, 3.67, 3.52], "Ni112": [2.14, 8.14, 10.09]}}, "gap_in_hse06_ev": 5.73, "gap_in_r2scan_ev": 4.53, "levels": [{"charges": "+1/0", "above_valence_edge_in_hse06_ev": 1.32, "below_conduction_edge_in_hse06_ev": 4.41, "above_valence_edge_in_r2scan_ev": 1.02}, {"charges": "0/−1", "above_valence_edge_in_hse06_ev": 1.97, "below_conduction_edge_in_hse06_ev": 3.76, "above_valence_edge_in_r2scan_ev": 1.64}, {"charges": "−1/−2", "above_valence_edge_in_hse06_ev": 5.51, "below_conduction_edge_in_hse06_ev": 0.22, "above_valence_edge_in_r2scan_ev": 4.53}], "vertical_levels": [{"from_charge": "+1", "to_charge": "0", "above_valence_edge_in_hse06_ev": 2.66, "below_conduction_edge_in_hse06_ev": 3.07}, {"from_charge": "0", "to_charge": "+1", "above_valence_edge_in_hse06_ev": -0.03, "below_conduction_edge_in_hse06_ev": 5.76, "notes_on_hse06": ["Here it lies within the valence band."]}, {"from_charge": "0", "to_charge": "−1", "above_valence_edge_in_hse06_ev": 3.38, "below_conduction_edge_in_hse06_ev": 2.35}, {"from_charge": "−1", "to_charge": "0", "above_valence_edge_in_hse06_ev": 0.64, "below_conduction_edge_in_hse06_ev": 5.09}, {"from_charge": "−2", "to_charge": "−1", "above_valence_edge_in_hse06_ev": 3.14, "below_conduction_edge_in_hse06_ev": 2.59}], "u_by_charge_in_hse06_ev": {"0": 0.65, "−1": 3.54}, "states_in_hse06": [{"charge": "+1", "unpaired_electrons": 0, "carriers": "on or beside the defect", "lowest_of_the_charges_tried_at_fermi_levels": "below 1.32 eV", "formation_energy_in_r2scan_ev": 5.15, "correction_included_in_hse06_ev": 0.21, "bonds_of_the_added_Ni": "O at 1.83, O at 1.83, O at 1.84, O at 1.85, O at 1.86, O at 1.88 Å", "unpaired_electrons_tried_in_either_method": [0, 2, 4], "starts": {"HSE06": 1, "r²SCAN": 10}, "largest_force_ev_per_angstrom": 0.013, "relaxed_positions_of_atoms_that_moved_over_0.15_angstrom": {"Al15": [0.57, 9.03, 3.62], "Al22": [1.07, 8.64, 6.53], "O52": [0.87, 7.13, 5.27]}}, {"charge": "0", "unpaired_electrons": 1, "carriers": "on or beside the defect", "lowest_of_the_charges_tried_at_fermi_levels": "above 1.32 eV and below 1.97 eV", "formation_energy_in_r2scan_ev": 6.17, "bonds_of_the_added_Ni": "O at 1.86, O at 1.86, O at 1.87, O at 1.88, O at 1.99, O at 2.11 Å", "atoms_with_most_spin": [{"atom": "Ni112", "spin": 0.86}], "other_minima": [{"uncorrected_energy_over_this_in_hse06_ev": 0.3, "unpaired_electrons": 3}], "unpaired_electrons_tried_in_either_method": [1, 3], "starts": {"HSE06": 2, "r²SCAN": 12}, "largest_force_ev_per_angstrom": 0.014, "relaxed_positions_of_atoms_that_moved_over_0.15_angstrom": {"O49": [1.42, 7.36, 8.24]}}, {"charge": "−1", "unpaired_electrons": 2, "carriers": "on or beside the defect", "lowest_of_the_charges_tried_at_fermi_levels": "above 1.97 eV and below 5.51 eV", "formation_energy_in_r2scan_ev": 7.82, "correction_included_in_hse06_ev": 0.07, "bonds_of_the_added_Ni": "O at 1.94, O at 1.99, O at 2.00, O at 2.03, O at 2.04, O at 2.12 Å", "atoms_with_most_spin": [{"atom": "Ni112", "spin": 1.71}], "unpaired_electrons_tried_in_either_method": [0, 2], "starts": {"HSE06": 1, "r²SCAN": 13}, "largest_force_ev_per_angstrom": 0.029, "relaxed_positions_of_atoms_that_moved_over_0.15_angstrom": {"O49": [1.41, 7.37, 8.26], "O92": [2.87, 10.01, 9.68]}}, {"charge": "−2", "unpaired_electrons": 1, "carriers": "on or beside the defect", "lowest_of_the_charges_tried_at_fermi_levels": "above 5.51 eV", "formation_energy_in_r2scan_ev": 12.35, "correction_included_in_hse06_ev": 0.42, "bonds_of_the_added_Ni": "O at 1.82, O at 1.94, O at 1.95 Å", "atoms_with_most_spin": [{"atom": "Ni112", "spin": 0.97}], "other_minima": [{"uncorrected_energy_over_this_in_hse06_ev": -0.01, "unpaired_electrons": 3, "carriers": "some trapped elsewhere in the film"}], "unpaired_electrons_tried_in_either_method": [1, 3], "starts": {"HSE06": 2, "r²SCAN": 14}, "largest_force_ev_per_angstrom": 0.033, "relaxed_positions_of_atoms_that_moved_over_0.15_angstrom": {"Al13": [7.43, 6.28, 1.47], "Al18": [2.58, 6.1, 8.85], "Hf29": [4.5, 6.73, 10.8], "O49": [1.35, 7.3, 8.13], "O72": [2.29, 6.25, 10.66], "O74": [0.19, 8.1, 10.59], "O92": [2.93, 10.11, 9.66], "O104": [3.42, 8.5, 0.88], "Ni112": [1.81, 8.92, 10.71]}}]}